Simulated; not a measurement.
{"formula": "ZrSnCl6", "space_group": "R-3", "property": "effective masses", "method": {"name": "r²SCAN+rVV10 without spin–orbit coupling or phonons, as the bare bands' conductivity masses, averaged over each edge's carriers at 300 K", "program": "The DFT code and BoltzTraP2 26.3.1", "known_error": "In our tests against HSE06 with spin–orbit coupling, r²SCAN's mean masses were 8% off for the electrons of 12 semiconductors and 13% off for the holes of nine, which were mostly too light."}, "notes": ["A carrier's mass is the harmonic mean over directions.", "The distance to the next band is the least at one k-point, among the states within 0.1 eV of the edge.", "Spin–orbit coupling on its heavy atoms can change the masses markedly.", "Coordinates of k are in the reciprocal axes of the conventional cell.", "The remaining notes are on the crystal's structure and ground state.", "The gap of a halide in r²SCAN+rVV10 is typically 25 to 35% too narrow, by our tests."], "caution": "Some of these results are doubtful; see the notes after them.", "values": {"electron_mass_mₑ": 0.84, "electron_masses_by_direction_mₑ": {"in the ab plane": 0.97, "along c": 0.65}, "electron_density_of_states_mass_mₑ": 1.9, "effective_density_of_conduction_states_at_300_K_per_cm3": 6.6e+19, "conduction_bottom_at": "zone-boundary point k = (0.5, 0, 0.5)", "distance_to_the_next_conduction_band_eV": 0.29, "hole_mass_mₑ": 2.2, "hole_masses_by_direction_mₑ": {"in the ab plane": 2.1, "along c": 2.5}, "hole_density_of_states_mass_mₑ": 7.2, "effective_density_of_valence_states_at_300_K_per_cm3": 4.9e+20, "valence_top_at": "near k = (0.25, 0, 0.2)", "distance_to_the_next_valence_band_eV": 1.09}, "structure": {"cell": {"a": 6.444, "c": 17.99}, "sites": [["Zr", "3a", 0, 0, 0], ["Sn", "3b", 0, 0, 0.5], ["Cl", "18f", 0.0275, 0.328, 0.9214]], "relaxed_in": "r²SCAN+rVV10", "starting_structure": "a calculated one from the Alexandria database"}, "ground_state": {"method": "r²SCAN+rVV10", "program": "dft", "energy_above_hull_meV_per_atom": 17, "magnetic_order": "none"}, "notes_on_the_results": {"notes": ["HSE06 puts the valence top at zone-boundary point k = (0, 0, 1.5), so the holes' masses may differ from these.", "The remaining notes are on the crystal's structure and ground state.", "Another structure of this formula, one built by analogy with a form of HfSnCl₆, in space group P-31c, lies 7 meV per atom below the crystal."]}, "run_times": {"this_property": ["r²SCAN+rVV10 single point with band energies, 2 runs (8 atoms, 50 k-points): 4 s (bands at 1 k-point) and 5 s (bands at 56 k-points) on 4 vCPUs (AMD EPYC).", "r²SCAN+rVV10 single point with band energies, 4 runs (8 atoms, 50 k-points): from 5 s (bands at 272 k-points) to 11 s (bands at 320 k-points) on 16 vCPUs, summing to 29 s.", "BoltzTraP2, band interpolation and Boltzmann transport (8 atoms, 4 bands, 549 irreducible k-points): 5 s on 4 vCPUs (Intel Xeon).", "Together these used 8.7 vCPU-minutes."]}}